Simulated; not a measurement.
{"formula": "CuGa0.75B0.25S2", "space_group": "I-42d", "property": "random alloy", "of": {"alloy": "CuGa1-xBxS2", "x": 0.25}, "method": {"name": "r²SCAN on a special quasirandom cell of 128 atoms, at 0 K and without the entropy of mixing; the gap is HSE06's without spin–orbit coupling, self-consistent on one k-point, plus what a dense mesh adds in the end members, and with degenerate band edges averaged", "program": "The DFT code, and icet 4.0 for the arrangement", "known_error": "In our tests on 14 alloys of tetrahedral semiconductors, the gap (with spin–orbit coupling, where that was calculated) was on average 0.2 eV narrower than the measured one (mostly at low temperature); and outside the nitrides the bowing was on average 0.1 eV off, and usually too small."}, "notes": ["The distances are means over each shared site's 4 nearest atoms."], "caution": "Some of these results are doubtful; see the notes after them.", "values": {"band_gap_eV": 2.52, "band_gap_with_spin_orbit_eV": 2.51, "gap_type": "direct", "valence_top_at": "Γ", "conduction_bottom_at": "Γ", "end_members_gaps_in_this_structure_eV": {"CuGaS2": 2.15, "CuBS2": 2.76}, "mixing_energy_meV_per_atom": 23.9, "interaction_parameter_eV_per_shared_site": 0.509, "formation_energy_eV_per_atom": -0.622, "density_g_per_cm3": 4.36, "volume_Å3_per_atom": 17.39, "volume_above_vegards_law_percent": 0.1, "mean_nearest_neighbour_distances_Å": {"Ga–S": 2.28, "B–S": 1.98}}, "structure": {"cell": {"a": 5.232, "c": 10.167}, "sites": [["Cu", "4a", 0, 0, 0], [{"Ga": 0.75, "B": 0.25}, "4b", 0, 0, 0.5], ["S", "8d", 0.2633, 0.25, 0.125]], "relaxed_in": "r²SCAN", "starting_structure": "one between the relaxed CuGaS2 and CuBS2, both begun in the structure of CuGaS2, which is a measured one from the Crystallography Open Database"}, "ground_state": {"method": "r²SCAN", "program": "dft", "energy_above_hull_meV_per_atom": 24}, "notes_on_the_results": {"notes": ["The gap lies 0.2 eV above the line between the end members', and may be too wide by about as much, since so small a cell lacks the larger clusters that would narrow it. The bowing is in the same doubt.", "The structure is the supercell's average, in CuGaS2's symmetry, and the atoms lie up to 0.37 Å from its sites. A learned potential took the relaxation's first steps, and DFT finished it.", "The formation energy is relative to fcc Cu, α-Ga, α-rhombohedral B and orthorhombic S₈."]}, "run_times": {"this_property": ["r²SCAN single point, 2 runs (8 atoms): 7 s (75 k-points, spin-polarised) and 12 s (245 k-points) on 4 vCPUs.", "r²SCAN relaxation (8 atoms, 75 k-points, 4 steps): 6 s on 4 vCPUs (AMD EPYC 9R45).", "r²SCAN single point with band energies, 2 runs (8 atoms, 75 k-points): 4 s (bands at 3 k-points) and 11 s (bands at 61 k-points) on 4 vCPUs (AMD EPYC).", "The learned potential PET-MAD, first guess at the structure, which DFT may not use (8 atoms): 10 s on 4 vCPUs (AMD EPYC).", "r²SCAN single point, 5 runs (8 atoms): from 4 s to 9 s (both of those: 128 k-points) on 4 vCPUs (AMD EPYC), summing to 28 s.", "r²SCAN relaxation, 3 runs (8 atoms, 75 k-points): from 4 s (2 steps) to 6 s (6 steps) on 4 vCPUs (AMD EPYC), summing to 16 s.", "r²SCAN relaxation (128 atoms, 2×2×2 k-mesh, 4 steps): 3.3 min on 16 vCPUs (Intel Xeon).", "r²SCAN single point with band energies, 4 runs (8 atoms): from 3 s (75 k-points, bands at 3 k-points) to 4 s (75 k-points, bands at 61 k-points) on 4 vCPUs (AMD EPYC), summing to 13 s.", "r²SCAN single point with band energies (128 atoms, 1 k-point, bands at 1 k-point): 14 s on 16 vCPUs (AMD EPYC).", "The learned potential PET-MAD, relaxations of the shaken end members, with the choice of their supercell (128 atoms): 71 s on 4 vCPUs (AMD EPYC).", "HSE06 single point with band energies, 4 runs (8 atoms, bands at 2 k-points): from 6 s (75 k-points) to 33 s (5×5×5 k-mesh) on 16 vCPUs, summing to 57 s.", "icet and the learned potential PET-MAD, search for a special quasirandom structure, and its relaxation to start DFT from (128 atoms): 77 s on 4 vCPUs (AMD EPYC).", "r²SCAN+SOC single point with band energies, 2 runs (8 atoms, 16 k-points, bands at 2 k-points): 4 to 6 s each on 4 vCPUs (AMD EPYC).", "HSE06 single point with unfolded bands (128 atoms, 1 k-point, bands at 1 k-point): 26 min on 32 vCPUs (Intel Xeon).", "Together these used 15 vCPU-hours.", "Its runs, timed or not, include those on its pure end members."]}}